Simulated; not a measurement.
{"formula": "Sr3Ag2Sc2O5S2", "space_group": "I4/mmm", "property": "Seebeck coefficient against doping and temperature", "of": {"carriers": "electrons"}, "method": {"name": "Boltzmann equation at a constant relaxation time, on HSE06's bands with spin–orbit coupling, as our own script fitted them to its levels and r²SCAN's", "program": "The DFT code and BoltzTraP2 26.3.1", "known_error": "In our only tests with gaps over 1 eV in r²SCAN, on three oxides and TiCoSb, whose gaps reach 2.2 eV, it fell short of all 14 measured coefficients, typically by a third. Our checks add no k-points between the lines that a note describes, so a value can occasionally be off by several times what they show, above all where many bands cross near an edge, as in a supercell."}, "notes": ["Each mass is that of one parabolic band with as many electrons and the same conductivity or Seebeck coefficient.", "The values without an axis are for grains of all orientations side by side.", "While one sign of carrier conducts, the coefficient depends on how the relaxation time changes with energy, and not on its length. The second set of values has scattering in proportion to the density of states, which in doped crystals missed measurements by more, nearly always falling short, and sometimes had the wrong sign.", "The highest power factor is sought among the dopings of 10¹⁷ to 10²¹ per cm³ that give the coefficient the carriers' own sign, and leave the Fermi level within 0.5 eV of the gap.", "Doping only moves the Fermi level in the static crystal's bands, which is crude at 10²¹ per cm³. Phonon drag and polarons are left out, and whether the crystal can be so doped or so heated isn't calculated.", "The remaining notes are on the crystal's structure and ground state.", "r²SCAN puts Cu's and Ag's filled d levels too high, so such a compound's gap is typically 0.8 to 1.5 eV too narrow, and can close."], "caution": "Some of these results are doubtful; see the notes after them.", "values": {"net_doping_per_cm3": [1e+18, 1e+19, 1e+20, 1e+21], "seebeck_coefficient_microvolt_per_K": {"300 K": [-407, -217, -75, null], "600 K": [-501, -306, -130, null], "900 K": [-552, -354, -167, null]}, "seebeck_coefficient_with_scattering_by_density_of_states_microvolt_per_K": {"300 K": [-351, -163, -41, null], "600 K": [-444, -250, -90, null], "900 K": [-500, -304, -127, null]}, "seebeck_coefficient_by_axis_microvolt_per_K": {"a": {"300 K": [-413, -224, -82, null], "600 K": [-511, -315, -137, null], "900 K": [-560, -363, -174, null]}, "c": {"300 K": [-386, -193, -26, null], "600 K": [-452, -254, -64, null], "900 K": [-488, -290, -94, null]}}, "conductivity_over_relaxation_time_1e18_per_ohm_m_s": {"300 K": [0.052, 0.51, 4.2, null], "600 K": [0.045, 0.44, 3.9, null], "900 K": [0.039, 0.39, 3.6, null]}, "conductivity_over_relaxation_time_by_axis_1e18_per_ohm_m_s": {"a": {"300 K": [0.062, 0.61, 5.5, null], "600 K": [0.057, 0.56, 5.2, null], "900 K": [0.052, 0.52, 4.9, null]}, "c": {"300 K": [0.033, 0.31, 1.6, null], "600 K": [0.021, 0.2, 1.2, null], "900 K": [0.014, 0.14, 0.94, null]}}, "fermi_level_above_the_conduction_band_bottom_eV": {"300 K": [-0.06, 0.01, 0.13, null], "600 K": [-0.18, -0.05, 0.11, null], "900 K": [-0.32, -0.13, 0.08, null]}, "conductivity_mass_in_electron_masses": {"300 K": [0.54, 0.55, 0.67, null], "600 K": [0.63, 0.64, 0.73, null], "900 K": [0.71, 0.72, 0.79, null]}, "seebeck_mass_in_electron_masses": {"300 K": [0.51, 0.52, 0.56, null], "600 K": [0.53, 0.53, 0.54, null], "900 K": [0.52, 0.52, 0.51, null]}, "highest_power_factor_over_relaxation_time_1e10_W_per_m_K2_s": {"300 K": 2.8, "600 K": 6.7, "900 K": 9.9}, "doping_at_that_power_factor_per_cm3": {"300 K": 3e+19, "600 K": 7e+19, "900 K": 1e+20}, "seebeck_coefficient_at_that_power_factor_microvolt_per_K": {"300 K": -131, "600 K": -156, "900 K": -167}, "gap_of_these_bands_eV": 2.51}, "structure": {"cell": {"a": 4.109, "c": 27.168}, "sites": [["Ag", "4d", 0, 0.5, 0.25], ["Sr", "2a", 0, 0, 0], ["Sr", "4e", 0, 0, 0.1368], ["Sc", "4e", 0, 0, 0.4275], ["O", "2b", 0, 0, 0.5], ["O", "8g", 0, 0.5, 0.0816], ["S", "4e", 0, 0, 0.3136]], "relaxed_in": "r²SCAN", "starting_structure": "a calculated one from the Open Quantum Materials Database"}, "ground_state": {"method": "r²SCAN", "program": "dft", "energy_above_hull_meV_per_atom": 60, "magnetic_order": "none"}, "notes_on_the_results": {"notes": ["The bands are r²SCAN's, corrected by a fit to HSE06's own levels at 36 k-points. Near the edges the fit misses a point that is left out of it by about 2 meV, on average.", "The bands have a gap of 2.51 eV, against a gap of 1.87 eV in r²SCAN with spin–orbit coupling.", "The sums count the calculated bands' states within 1.2 eV of the band edges, with BoltzTraP2's limit on the Fermi function's argument (fd._FD_XMAX) set to 60. For the second set, our script finds the mean squared velocity at each energy in bins of 0.005 meV, on up to eight randomly shifted k-meshes.", "BoltzTraP2 interpolated the bands from 164 k-points that symmetry leaves distinct, and misses further points near the edges by about 2 meV. The crystal's lattice planes lie up to 13.6 Å apart, so each k-point near a band edge was put on a line of 12 across the zone, at right angles to those planes. As a check, the sums were repeated with lines of half as many, and with a Fourier series that is smoother from one line to the next, each time with other random shifts. That changes the given tables of Seebeck coefficients and conductivities by 1% or less, with a coefficient's size taken as at least 86 μV/K and at most 500.", "A null Seebeck coefficient at one doping is where the Fermi level would lie over 0.5 eV beyond the gap, which wasn't calculated."]}, "run_times": {"this_property": ["r²SCAN+SOC single point with band energies, 5 runs (14 atoms, 49 k-points): from 11 s (bands at 7 k-points) to 46 s (bands at 48 k-points) on 16 vCPUs (Intel Xeon), summing to 1.9 min.", "Gaussian-process model of a hybrid's correction to the bands, 3 runs: 2 s each on 4 vCPUs (AMD EPYC), summing to 6 s.", "HSE06+SOC single point with band energies, 3 runs (14 atoms, 25 k-points, light settings): from 1.8 min (bands at 9 k-points) to 3.0 min (bands at 12 k-points) on 16 vCPUs (Intel Xeon), summing to 6.7 min.", "r²SCAN+SOC single point with band energies (14 atoms, 49 k-points, bands at 106 k-points): 61 s on 16 vCPUs (Intel Xeon).", "BoltzTraP2, band interpolation and Boltzmann transport, 3 runs (14 atoms, 6 bands): from 13 s (164 irreducible k-points) to 17 s (96 irreducible k-points) on 4 vCPUs (Intel Xeon), summing to 47 s.", "Together these used 2.6 vCPU-hours."]}}